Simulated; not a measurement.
{"formula": "VAl3", "space_group": "I4/mmm", "property": "relaxed structure and ground state", "method": {"name": "r²SCAN", "program": "ABINIT 10.8.3", "in_general": "The crystal is relaxed with density functional theory in ABINIT, a plane-wave PAW code, using r²SCAN, a meta-GGA functional, with spin. DFT starts from a learned potential's guess (PET-MAD or PET-OMat) where that lies near the starting structure, and from the starting structure too where the guess goes far. A few collinear magnetic orders are tried wherever a moment survives, and the relaxation keeps the starting symmetry unless such an order lowers it. All this is at 0 K, for perfectly ordered crystals, without zero-point energy, spin–orbit coupling, a Hubbard U or long-range dispersion forces. ABINIT's PAW files are the JTH set, which was made with PBE."}, "structure": {"cell": {"a": 3.747, "c": 8.254}, "sites": [["V", "2a", 0, 0, 0], ["Al", "2b", 0, 0, 0.5], ["Al", "4d", 0, 0.5, 0.25]], "relaxed_in": "r²SCAN", "starting_structure": "a calculated one from the Materials Project", "before_relaxation": {"space_group": "I4/mmm", "cell": {"a": 3.741, "c": 8.238}, "sites": [["V", "2a", 0, 0, 0], ["Al", "2b", 0, 0, 0.5], ["Al", "4d", 0, 0.5, 0.25]]}}, "values": {"volume_Å3_per_atom": 14.49, "density_g_per_cm3": 3.78, "formation_energy_eV_per_atom": -0.339, "band_gap_eV": 0.0, "magnetic_order": "none"}, "notes_on_the_results": {"notes": ["Relaxed VAl₃: space group I4/mmm, 4 atoms in the primitive cell, 14.49 Å³ per atom, 3.78 g/cm³", "Neighbours: V has 12 Al (4 at 2.65 and 8 at 2.79 Å) [cuboctahedron]. Al1 has 4 V at 2.65 Å and 8 Al at 2.79 Å [cuboctahedron]. Al2 has 8 Al (4 at 2.65 and 4 at 2.79 Å) and 4 V at 2.79 Å [cuboctahedron]. The shortest V–V distance is 3.75 Å.", "Formation energy: −0.339 eV per atom, from bcc V (space group Im-3m) and fcc Al (space group Fm-3m).", "Magnetism: no moments. No lower state came from starting with parallel or opposed spins.", "Band gap (r²SCAN): none, as the valence and conduction bands overlap, by at least 0.12 eV. The density of states at the Fermi level, averaged over about 0.1 eV, is 0.17 per eV per atom."]}, "run_times": {"this_calculation": ["ABINIT, r²SCAN single point, 11 runs (light settings): from 52 s (4 atoms, 432 k-points) to 7.8 min (8 atoms, 256 k-points, spin-polarised) on 16 vCPUs (Intel Xeon), summing to 28 min.", "The learned potential PET-OMat, finite-difference Hessian to precondition DFT's relaxation, 3 runs (4 atoms): 11 to 13 s each on 4 vCPUs (AMD EPYC), summing to 36 s.", "ABINIT, r²SCAN relaxation, 3 runs (4 atoms, 2 steps): from 51 s (144 k-points) to 2.1 min (2,025 k-points) on 16 vCPUs (Intel Xeon), summing to 4.3 min.", "ABINIT, r²SCAN single point with band energies (4 atoms, 864 k-points, bands at 804 k-points): 98 s on 16 vCPUs (Intel Xeon).", "Together these used 9.0 vCPU-hours."]}}